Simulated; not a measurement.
{"material": "amorphous Al₄₇La₂₈Zr₁₉Hf₆ oxynitride with 39% N", "family": "amorphous high-κ oxides", "design": {"base": "Al", "second": "Zr", "second_percent": 19, "third": "Hf", "third_percent": 6, "fourth": "La", "fourth_percent": 28, "nitrogen": 39}, "nominal_atomic_percent": {"Al": 19.92, "Hf": 2.54, "La": 11.87, "N": 22.47, "O": 35.15, "Zr": 8.05}, "method": "The learned potential PET-MAD-S 1.6 cooled 6 melts of about 98 atoms (starting temperature 3600 to 4500 K) at 78 to 99 K/ps, with its pressure corrected to DFT's, to 45% of their starting temperature, and then to 300 K in a few ps. r²SCAN+rVV10 then relaxed each glass's atoms and volume at 0 K. Springs kept the hot anions from pairing. So fast a quench leaves more disorder than a real glass has, and the composition may really crystallise or unmix. VASP then calculated the cells in r²SCAN+rVV10 at one k-point, without spin. A cell counts as relaxed if no force is over 0.15 eV/Å. A learned potential proposes how the ions follow a strain or a field, and directions in which it slides are pinned. That can leave one cell's modulus a fifth too high. The moduli are Voigt's averages, an upper bound. Neighbours are counted within 1.32 times the cation's usual distance to its three nearest anions, and their means are over the cations. The mean bond length averages each kind of bond's median. The formation energy is from the elements' crystals and molecules, whose runs had their own cutoff and k-meshes, with no correction. The electrons' responses are plain r²SCAN's. The spectrum is of independent electrons on a finer mesh, with the empty bands raised by HSE06's shift. Tauc's line is fitted where α is 30,000 to 200,000 per cm, and no gap is given where it ends well below the cells' lowest transitions. The index is at 633 nm, from ε∞ in a finite field, with that spectrum's dispersion.", "check_against_measurements": {"summary": "Against measurements on dense films and bulk glasses of oxides and oxynitrides, this method's mean error, and its root-mean-square error in a change, were: density 1% low and 5% (45 cases); Young's modulus 18% low and 21% (29 cases); index 1% high and 3% (34 cases); dielectric constant κ 3% low and 37% (76 cases); Tauc gap 13% low and 23% (31 cases, and 1 with no value). Over amorphous materials of all sorts, they were 1% high and 2% for 50 bond lengths, and 1% high and 13% for 53 coordination numbers. No formation energy or thermal conductivity was compared.", "properties": {"density": {"bar": "met", "least_change_taken_as_resolved": "12%"}, "Young's modulus": {"bar": "missed, with an error in a change of 21% (23% among films), against a bar of 11% and 64% for predicting no change", "least_change_taken_as_resolved": "26%"}, "refractive index": {"bar": "missed, with an error in a change of 4.1% among films, against a bar of 3.5% and 19% for predicting no change", "least_change_taken_as_resolved": "7%"}, "dielectric constant κ": {"bar": "missed, with an error in a change of 37% (45% among films), against a bar of 15% and 90% for predicting no change", "least_change_taken_as_resolved": "57%"}, "Tauc gap": {"bar": "missed, with an error in a change of 23%, against a bar of 9% and 39% for predicting no change", "least_change_taken_as_resolved": "26%"}, "mean bond length": {"bar": "missed, with an error in a change of 2.7% among films, against a bar of 2% and 22% for predicting no change", "least_change_taken_as_resolved": "4%"}, "mean coordination number": {"bar": "missed, with an error in a change of 13% (15% among films), against a bar of 10% and 69% for predicting no change", "least_change_taken_as_resolved": "17%"}}}, "density_g_per_cm3": {"mean": 5.148, "standard_error": 0.046, "cells": 6}, "youngs_modulus_gpa": {"mean": 118.998, "standard_error": 2.819, "cells": 6}, "refractive_index": {"mean": 2.16, "standard_error": 0.01, "cells": 4}, "static_dielectric_constant": {"mean": 18.792, "standard_error": 0.466, "cells": 4}, "tauc_gap_ev": {"mean": 3.647, "standard_error": 0.127, "cells": 4}, "mean_coordination": {"mean": 5.168, "standard_error": 0.031, "cells": 6}, "mean_bond_length_angstrom": {"mean": 2.165, "standard_error": 0.005, "cells": 6}, "formation_energy_ev_per_atom": {"mean": -2.664, "standard_error": 0.006, "cells": 6}, "reuss_lower_bound_on_youngs_modulus_gpa": 111.159, "neighbours": {"Al": {"N": {"number": 1.923, "median_distance_angstrom": 1.866}, "O": {"number": 2.137, "median_distance_angstrom": 1.793}}, "Hf": {"N": {"number": 3.133, "median_distance_angstrom": 2.105}, "O": {"number": 2.267, "median_distance_angstrom": 2.067}}, "La": {"N": {"number": 2.243, "median_distance_angstrom": 2.572}, "O": {"number": 4.471, "median_distance_angstrom": 2.509}}, "N": {"Al": {"number": 1.692, "median_distance_angstrom": 1.866}, "Hf": {"number": 0.353, "median_distance_angstrom": 2.105}, "La": {"number": 1.18, "median_distance_angstrom": 2.572}, "Zr": {"number": 0.91, "median_distance_angstrom": 2.146}}, "O": {"Al": {"number": 1.208, "median_distance_angstrom": 1.793}, "Hf": {"number": 0.164, "median_distance_angstrom": 2.067}, "La": {"number": 1.512, "median_distance_angstrom": 2.509}, "Zr": {"number": 0.7, "median_distance_angstrom": 2.149}}, "Zr": {"N": {"number": 2.521, "median_distance_angstrom": 2.146}, "O": {"number": 3.021, "median_distance_angstrom": 2.149}}}, "spectrum": {"note": "Near and below the gap it includes the defect states that so fast a quench leaves.", "photon_energy_ev": [2.6, 3.1, 3.6, 4.1, 4.6, 5.1, 5.6, 6.1, 6.6], "epsilon_2": [0.0, 0.0, 0.053, 0.315, 1.054, 2.049, 3.048, 3.708, 4.148]}, "notes_on_the_results": {"remarks": ["HSE06's highest filled and lowest empty levels at Γ, which may be a defect's, lie 3.46, 3.35, 3.52, 3.85 eV apart in the cells. It puts the six levels on each side of the gap 0.88 eV further apart, on average, than r²SCAN does.", "Tauc's line is fitted to the cells' mean r²SCAN spectrum of independent electrons, raised by that much, where α is 30,000 to 200,000 cm⁻¹. α first reaches 10,000 cm⁻¹ at 3.85 eV and 100,000 cm⁻¹ at 4.65 eV.", "The cells' own indices are 2.158, 2.188, 2.141, 2.151, and those cells' mean density is 5.108 g/cm³."]}, "run_times": ["melt and quench on the learned potential PET-MAD-S 1.6 (with VASP's single points, to correct its pressure), 6 runs (97 to 99 atoms): 6,100 to 9,700 s each on 4 vCPUs (AMD EPYC).", "r²SCAN+rVV10 relaxation in VASP, 6 runs (97 to 99 atoms): 439 to 1,741 s each on 16 vCPUs (AMD EPYC, Intel Xeon).", "r²SCAN response to a field in VASP, 4 runs (97 to 99 atoms): 1,898 to 3,026 s each on 16 vCPUs (AMD EPYC, Intel Xeon).", "r²SCAN+rVV10 force constants in VASP, 4 runs (97 to 99 atoms): 547 to 965 s each on 16 vCPUs (AMD EPYC, Intel Xeon).", "r²SCAN+rVV10 elastic constants in VASP, 6 runs (97 to 99 atoms): 1,087 to 2,266 s each on 16 vCPUs (AMD EPYC, Intel Xeon).", "HSE06 levels in VASP, 4 runs (97 to 99 atoms): 267 to 343 s each on 16 vCPUs (AMD EPYC, Intel Xeon).", "r²SCAN optical spectrum in VASP, 4 runs (97 to 99 atoms): 847 to 1,035 s each on 16 vCPUs (AMD EPYC, Intel Xeon)."]}